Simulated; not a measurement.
{"material": "amorphous Si₉₁N₉ at 2.519 g/cm³", "family": "covalent amorphous films", "design": {"base": "Si", "second": "N", "second_percent": 9, "third": null, "third_percent": 0, "fourth": null, "fourth_percent": 0, "packing": 105}, "nominal_atomic_percent": {"N": 9.0, "Si": 91.0}, "method": "One cell of this glass, which learned potentials quenched from the melt and DFT then relaxed. One cell's values scatter about the glass's. Springs hindered gas molecules from forming while it was hot, and where there is Si they also hinder any O from bonding to C or H. The density is an input. So fast a quench leaves far more dangling bonds than a real film has, and the composition may really crystallise or unmix. VASP then calculated the cells in r²SCAN+rVV10 at one k-point, without spin. A cell counts as relaxed if no force is over 0.15 eV/Å. A learned potential proposes how the ions follow a strain or a field, and directions in which it slides are pinned. That can leave one cell's modulus a fifth too high. The moduli are Voigt's averages, an upper bound. Neighbours are counted within 0.4 Å of the sum of their covalent radii but not across four-membered rings, and their means are over the atoms other than hydrogen. The mean bond length averages each kind of bond's median, and leaves out bonds to hydrogen. The formation energy is from the elements' crystals and molecules, whose runs had their own cutoff and k-meshes, with no correction. The electrons' responses are plain r²SCAN's. The spectrum is of independent electrons on a finer mesh, with the empty bands raised by HSE06's shift. The index is at 633 nm, from ε∞ in a finite field, with that spectrum's dispersion. A defect's absorption can pull a cell's index below √ε∞.", "check_against_measurements": {"summary": "Against measurements on deposited films, at their measured densities, this method's mean error, and its root-mean-square error in a change, were: Young's modulus 15% high and 31% (9 cases, and 4 with no value); index 31% high and 76% (10 cases, and 7 with no value); dielectric constant κ 4% low and 23% (13 cases, and 1 with no value). Over amorphous materials of all sorts, they were 1% high and 2% for 50 bond lengths, and 1% high and 13% for 53 coordination numbers. The index did no better than predicting no change. No formation energy or thermal conductivity was compared.", "properties": {"Young's modulus": {"bar": "missed, with an error in a change of 31%, against a bar of 22% and 143% for predicting no change", "least_change_taken_as_resolved": "37%"}, "dielectric constant κ": {"bar": "missed, with an error in a change of 23%, against a bar of 15% and 40% for predicting no change", "least_change_taken_as_resolved": "27%"}, "mean bond length": {"bar": "missed, with an error in a change of 2.7% among films, against a bar of 2% and 22% for predicting no change", "least_change_taken_as_resolved": "4%"}, "mean coordination number": {"bar": "missed, with an error in a change of 13% (15% among films), against a bar of 10% and 69% for predicting no change", "least_change_taken_as_resolved": "17%"}}, "failed": {"refractive index": "an error in a change of 76%, against a bar of 3.5% and 18% for predicting no change"}}, "atoms_in_the_cell": {"N": 8, "Si": 90}, "density_g_per_cm3": 2.519, "youngs_modulus_gpa": 123.672, "mean_coordination": 3.959, "mean_bond_length_angstrom": 2.269, "formation_energy_ev_per_atom": 0.139, "pressure_gpa": 2.678, "bulk_modulus_gpa": 93.4, "shear_modulus_gpa": 48.335, "hse06_gap_between_levels_at_gamma_ev": 0.258, "failures": ["It gave no response to a field. Its gap in r²SCAN is under 0.25 eV, which is too narrow for a finite field."], "structure_from_the_learned_potential": {"cubic_cell_side_angstrom": 12.028, "positions_angstrom": {"N": [[5.84, 5.022, 9.898], [3.799, 4.694, 11.632], [3.46, 0.848, 9.535], [5.439, 3.803, 6.043], [11.849, 10.276, 5.0], [6.53, 4.362, 0.595], [4.997, 2.795, 2.311], [5.495, 2.638, 10.505]], "Si": [[12.024, 9.238, 8.33], [4.169, 6.039, 2.471], [8.264, 4.03, 0.473], [5.811, 4.336, 2.218], [8.702, 11.125, 5.349], [2.152, 1.577, 10.493], [0.169, 0.354, 10.27], [3.79, 9.251, 5.518], [11.789, 3.641, 11.728], [10.325, 7.454, 4.886], [8.432, 9.615, 7.089], [0.518, 3.172, 7.795], [10.053, 0.686, 6.525], [11.285, 10.382, 0.209], [3.272, 5.728, 4.582], [0.639, 7.151, 0.961], [3.895, 9.828, 0.832], [11.951, 11.962, 5.398], [9.389, 2.599, 9.28], [10.271, 5.916, 9.118], [0.314, 7.037, 8.943], [2.053, 7.733, 5.198], [5.406, 4.172, 11.336], [2.544, 1.157, 0.782], [1.292, 3.641, 9.938], [9.869, 10.204, 2.028], [9.806, 4.353, 10.754], [1.443, 10.447, 9.675], [8.181, 6.04, 8.063], [9.625, 7.747, 10.518], [1.478, 6.266, 7.052], [2.378, 3.564, 4.354], [5.223, 0.119, 4.284], [0.61, 4.935, 1.429], [3.035, 8.998, 10.756], [7.387, 10.103, 11.39], [11.651, 0.981, 3.319], [2.058, 0.291, 6.259], [5.59, 8.574, 4.234], [5.862, 3.49, 9.006], [9.543, 10.952, 10.755], [4.984, 5.473, 6.157], [11.779, 5.72, 5.48], [8.063, 1.592, 2.658], [7.392, 4.677, 3.885], [6.835, 10.515, 3.955], [7.901, 3.685, 7.848], [11.231, 1.422, 0.182], [0.103, 8.905, 6.038], [7.347, 7.698, 1.535], [0.662, 11.955, 1.506], [11.174, 1.377, 8.446], [7.588, 10.018, 1.755], [6.582, 11.039, 7.536], [5.095, 8.104, 2.019], [2.196, 10.331, 2.444], [9.549, 0.006, 3.385], [6.645, 6.662, 5.016], [3.581, 6.072, 8.07], [4.934, 0.99, 10.487], [4.517, 9.949, 7.624], [2.364, 2.566, 6.447], [6.604, 11.638, 9.774], [8.389, 0.888, 10.456], [6.356, 6.643, 9.523], [7.443, 7.761, 11.242], [6.068, 1.0, 6.278], [3.135, 11.206, 4.467], [9.837, 9.545, 8.978], [4.466, 8.073, 9.021], [3.258, 2.834, 2.293], [0.355, 4.371, 3.693], [10.617, 8.08, 0.606], [2.965, 11.609, 8.375], [4.62, 2.712, 7.154], [9.433, 7.033, 2.485], [4.619, 0.066, 0.626], [11.189, 9.298, 3.704], [10.714, 4.388, 7.027], [8.864, 1.733, 0.515], [9.243, 4.695, 2.47], [8.407, 7.452, 6.246], [10.517, 3.028, 3.536], [2.877, 5.272, 10.25], [1.679, 7.144, 10.903], [2.893, 4.769, 1.098], [1.165, 8.305, 2.956], [5.772, 1.242, 2.363], [7.1, 3.115, 5.693], [9.593, 2.797, 5.673]]}}, "structure_relaxed_by_dft": {"cubic_cell_side_angstrom": 12.028, "positions_angstrom": {"N": [[5.847, 4.994, 9.881], [3.807, 4.659, 11.624], [3.476, 0.805, 9.571], [5.414, 3.816, 6.018], [11.865, 10.257, 5.046], [6.546, 4.371, 0.59], [5.028, 2.832, 2.322], [5.51, 2.615, 10.489]], "Si": [[0.007, 9.246, 8.347], [4.15, 6.055, 2.433], [8.273, 4.005, 0.469], [5.816, 4.383, 2.211], [8.707, 11.105, 5.317], [2.166, 1.571, 10.515], [0.172, 0.37, 10.261], [3.783, 9.247, 5.488], [11.783, 3.625, 11.731], [10.281, 7.459, 4.838], [8.42, 9.625, 7.079], [0.516, 3.131, 7.787], [10.015, 0.701, 6.505], [11.26, 10.383, 0.256], [3.301, 5.726, 4.556], [0.608, 7.141, 0.955], [3.9, 9.864, 0.833], [11.955, 11.957, 5.435], [9.349, 2.611, 9.319], [10.319, 5.848, 9.073], [0.339, 7.042, 8.968], [2.078, 7.71, 5.11], [5.422, 4.152, 11.33], [2.565, 1.174, 0.806], [1.29, 3.622, 9.924], [9.847, 10.229, 2.06], [9.809, 4.376, 10.776], [1.435, 10.462, 9.685], [8.187, 6.046, 8.067], [9.592, 7.757, 10.463], [1.467, 6.316, 7.038], [2.416, 3.552, 4.374], [5.195, 0.131, 4.279], [0.627, 4.926, 1.424], [3.046, 9.019, 10.769], [7.39, 10.05, 11.375], [11.682, 1.01, 3.355], [2.058, 0.271, 6.284], [5.597, 8.587, 4.212], [5.847, 3.468, 8.984], [9.554, 10.934, 10.765], [4.967, 5.493, 6.165], [11.751, 5.767, 5.485], [8.083, 1.662, 2.771], [7.388, 4.721, 3.875], [6.813, 10.537, 3.941], [7.897, 3.686, 7.832], [11.2, 1.398, 0.18], [0.087, 8.871, 6.074], [7.322, 7.673, 1.505], [0.666, 11.978, 1.513], [11.121, 1.377, 8.451], [7.587, 9.981, 1.743], [6.578, 11.048, 7.525], [5.079, 8.121, 1.998], [2.186, 10.345, 2.445], [9.587, 0.032, 3.388], [6.64, 6.685, 5.03], [3.574, 6.081, 8.077], [4.964, 0.961, 10.5], [4.526, 9.942, 7.591], [2.37, 2.549, 6.461], [6.618, 11.598, 9.782], [8.392, 0.865, 10.502], [6.336, 6.616, 9.491], [7.408, 7.717, 11.22], [6.062, 0.995, 6.267], [3.113, 11.212, 4.461], [9.831, 9.586, 8.944], [4.454, 8.087, 9.013], [3.281, 2.833, 2.323], [0.436, 4.451, 3.714], [10.579, 8.042, 0.586], [2.986, 11.587, 8.379], [4.616, 2.708, 7.147], [9.403, 6.963, 2.443], [4.653, 0.089, 0.65], [11.166, 9.303, 3.722], [10.744, 4.392, 7.023], [8.84, 1.723, 0.575], [9.244, 4.629, 2.469], [8.412, 7.463, 6.254], [10.621, 3.098, 3.59], [2.867, 5.253, 10.252], [1.697, 7.144, 10.923], [2.895, 4.734, 1.096], [1.146, 8.329, 2.933], [5.799, 1.272, 2.395], [7.06, 3.128, 5.623], [9.579, 2.833, 5.675]]}}, "run_times": ["melt and quenches on learned NEPs in LAMMPS, and an anneal on PET-MAD-S 1.6, 6 runs (97 to 104 atoms): 3,754 to 4,125 s each on 4 vCPUs (AMD EPYC).", "r²SCAN+rVV10 relaxation in VASP, 6 runs (97 to 104 atoms): 510 to 1,634 s each on 16 vCPUs (AMD EPYC, Intel Xeon).", "r²SCAN response to a field in VASP, 2 runs (98 to 104 atoms): 2,443 to 2,657 s each on 16 vCPUs (AMD EPYC).", "r²SCAN+rVV10 force constants in VASP, 2 runs (98 to 104 atoms): 1,173 to 1,296 s each on 16 vCPUs (AMD EPYC).", "r²SCAN+rVV10 elastic constants in VASP, 6 runs (97 to 104 atoms): 806 to 2,035 s each on 16 vCPUs (AMD EPYC, Intel Xeon).", "HSE06 levels in VASP, 4 runs (98 to 104 atoms): 137 to 183 s each on 16 vCPUs (AMD EPYC, Intel Xeon).", "r²SCAN optical spectrum in VASP, 4 runs (98 to 104 atoms): 435 to 630 s each on 16 vCPUs (Intel Xeon).", "r²SCAN response to a field in VASP, with no result, 2 runs: 95 to 131 s each on 16 vCPUs (AMD EPYC)."]}